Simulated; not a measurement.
{"formula": "MoSeS", "space_group": "P-3m1", "property": "point defect", "of": {"defect": "S on Se's site"}, "method": {"name": "r²SCAN+rVV10 supercell at one k-point, searched from several starting structures in PBEsol, corrected for its size, and set against HSE06's band edges", "program": "VASP 6.6.1, with our DFT code for the band edges and the permittivity, and pydefect 0.10.1 for the correction"}, "notes": ["Charges from +2 to −2 were calculated, in a supercell of 54 atoms whose images lie 9.7 Å apart. There, at one mean-value k-point, away from Γ, VASP relaxed 15 defect structures with PBEsol, and then, with r²SCAN+rVV10, the best at each charge that the defect held. A relaxation stops, often at its first step in the second functional, once it is predicted to gain under 4 meV more in the first or 8 meV in the second, and that gain is counted. One that runs out of steps may have up to 50 meV left. The size correction (after Kumagai and Oba) uses a static permittivity of 6.3 to 15.8 by axis.", "An electron that might trap itself beside it wasn't sought. Only the nearest neighbours are listed, so longer bonds may be left out."], "caution": "The crystal's structure or ground state is in some doubt; see the notes after the results.", "values": {"host_band_gap_eV": 1.26, "stable_charges": [0], "transition_levels": [], "formation_energy_with_fermi_level_at_valence_band_top_eV": {"0": -0.04}, "formation_energy_with_fermi_level_in_mid_gap_eV": -0.04, "growth_for_these_energies": {"favours_the_defect": "most", "chemical_potentials_from_elements_at_0_K_eV": {"S": -0.35, "Se": 0.0}, "in_equilibrium_with": ["the phases into which the crystal would decompose, in its place", "solid MoS₂ from the Materials Project", "solid Mo₃Se₄S₂ from our own calculations"]}}, "structure": {"cell": {"a": 3.238, "c": 12.775}, "sites": [["Mo", "2d", "1/3", "2/3", 0.2401], ["Se", "2d", "1/3", "2/3", 0.6276], ["S", "2d", "1/3", "2/3", 0.8791]], "relaxed_in": "r²SCAN+rVV10", "starting_structure": "a calculated one from the Open Quantum Materials Database"}, "ground_state": {"method": "r²SCAN+rVV10", "program": "our DFT code", "energy_above_hull_meV_per_atom": 10, "magnetic_order": "none"}, "notes_on_the_results": {"notes": ["Aligned by the mean electrostatic potential, HSE06's valence-band top lies 0.25 eV below r²SCAN+rVV10's, and its conduction-band bottom 0.18 eV above r²SCAN+rVV10's, whose gap is 0.83 eV with the supercell's settings. Unless it is said below, a deep level stays put while those edges move, so its depth changes by that edge's shift.", "The defect is neutral at every Fermi level, with no level in the gap.", "At a charge of 0, it has 3 Mo at 2.40 Å, where Se had 3 Mo at 2.52 Å.", "These energies put the crystal 10 meV per atom above its competing phases of other formulas, which is within the functional's error, so it is taken as level with them, which narrows the chemical potentials' range or fixes them.", "When neutral it costs about nothing, so it mixes freely with the host.", "The remaining notes are on the crystal's structure and ground state.", "At its size, the gap in r²SCAN+rVV10 is typically 20 to 40% too narrow, by our tests, and can be under half the real one."], "on_the_method": {"known_error": "This sort of defect wasn't checked systematically, but donors' levels deeper than 0.1 eV were 0.4 eV from measured ones on average, and anion vacancies' 0.6 eV; formation energies were 0.5 eV off for Schottky and Frenkel pairs, nearly all in halides, and a like calculation of neutral oxygen vacancies was 0.8 eV off."}}, "run_times": {"this_property": ["Our DFT code, r²SCAN single point, 2 runs (6 atoms): 5 s (98 k-points) and 9 s (432 k-points) on 4 vCPUs.", "Our DFT code, r²SCAN single point with band energies, 3 runs (6 atoms, 225 k-points): from 5 s (bands at 21 k-points) to 13 s (bands at 179 k-points) on 4 vCPUs (AMD EPYC), summing to 26 s.", "Our DFT code, HSE06 single point with band energies (6 atoms, 225 k-points, bands at 1 k-point): 59 s on 16 vCPUs (AMD EPYC).", "Our DFT code, HSE06 single point (6 atoms, 225 k-points): 38 s on 16 vCPUs (AMD EPYC).", "Our DFT code, r²SCAN single point with band energies (6 atoms, 225 k-points, bands at 4 k-points): 6 s on 4 vCPUs (AMD EPYC).", "Our DFT code, r²SCAN DFPT Γ-point phonons, permittivity and Born charges with their ground state (6 atoms, 225 k-points, further k-points of its own for the field's response): 25 s on 16 vCPUs (AMD EPYC).", "pydefect, finite-size charge corrections, 12 runs: 2 to 3 s each on 4 vCPUs (Intel Xeon), summing to 25 s.", "Its runs, timed or not, include those on the perfect crystal, and any on an element, but not those behind its hull of competing phases."]}}